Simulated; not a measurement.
{"formula": "MgIr2B2", "space_group": "I4/mmm", "property": "optical response and colour of a metal", "method": {"name": "r²SCAN", "program": "dft", "known_error": "In our tests on 21 metals, its reflectance near 633 nm missed the measured one by 4 percentage points in the median, but by 19 to 28 in copper, TiN and AuAl₂, and in an earlier test by 38 in VN."}, "notes": ["The spectrum is that of independent particles, without local fields or spin–orbit coupling. The free electrons' damping isn't calculated, but taken as 0.1 eV. The transitions between bands are smeared by 0.1 eV, and their lifetimes, which would smooth peaks and dips, are left out.", "A reflectance is a flat surface's at normal incidence, and the colour is that of its mirror reflection in daylight. They and ε are means over polarisations. The film is free-standing and has that mean ε, and the sunlight is AM1.5G. The sphere is far smaller than the wavelength, and a value for a range is a mean over photon energy.", "The lowest plasmon is taken as the first energy at which ε₁ rises through zero with an ε₂ under 2, or under 5 if that zero is sharp. The strongest peak of energy loss can lie far higher. Over 8 eV ε₁ often grazes zero, so the plasmon can be many eV wide, and another zero could have counted. Its energy hasn't been tested against measurement."], "structure": {"cell": {"a": 3.825, "c": 8.144}, "sites": [["Mg", "2a", 0, 0, 0], ["Ir", "4d", 0, 0.5, 0.25], ["B", "4e", 0, 0, 0.3848]], "relaxed_in": "r²SCAN", "starting_structure": "a calculated one from the Open Quantum Materials Database"}, "values": {"unscreened_plasma_energy_of_free_electrons_eV": 3.34, "least_unscreened_plasma_energy_over_polarisations_eV": 2.51, "polarisation_of_plasmon_and_onset": "across c", "lowest_plasmon_eV": 8.94, "interband_onset_eV": null, "reflectance_percent": {"450 nm": 54, "550 nm": 53, "633 nm": 48, "650 nm": 48}, "permittivity_at_633_nm": {"ε1": 19, "ε2": 18}, "interband_ε2": {"0.5 eV": 2.6, "0.75 eV": 4.4, "1 eV": 9.5, "1.25 eV": 14, "1.5 eV": 17, "2 eV": 18, "3 eV": 20, "5 eV": 9.1}, "colour_CIELAB": {"L*": 77, "a*": -2, "b*": -3, "C*": 3}, "sunlight_absorbed_by_an_opaque_piece_percent": 52, "daylight_through_a_10_nm_film_percent": 17, "width_of_hyperbolic_range_eV": 0.0, "absorption_of_a_small_sphere_in_water_um2_per_um3": {"400 to 700 nm": 8.6, "700 to 1350 nm": 2.8}, "mean_interband_ε2_from_800_to_2500_nm": 9.8}, "ground_state": {"method": "r²SCAN", "program": "dft", "energy_above_hull_meV_per_atom": 12, "magnetic_order": "none"}, "notes_on_the_results": {"notes": ["The free electrons' plasma energy is 3.34 eV (3.7 across c and 2.5 along c). The plasmon is given for light polarised across c, where the crystal conducts best. That polarisation's ε₁ first rises through zero at 0.66 eV, but with an ε₂ of 9.0 that is too damped to count as a plasmon. The lowest zero that is sharp, or has little loss, is the plasmon at 8.94 eV. By axis, the lowest plasmons are: none under 8 eV (a zero at 0.66 eV is too damped) across c and 0.57 eV along c.", "Up to 8 eV, the mean ε₂ of the transitions between bands has a local peak of 25 at 2.4 eV. For light polarised across c, the ε₂ of the transitions between bands is already over 1 at 0.3 eV, the lowest energy that is looked at, so no onset is given. A clear window, in which it stays under 1 just above the plasmon, is looked for only where the plasmon lies under 5 eV.", "At 633 nm, depending on the polarisation, it reflects 50% across c and 45% along c, a contrast of 5 points.", "Between 0.5 and 5 eV, a small sphere of it in water absorbs with its most prominent peak at 0.63 eV, where its cross-section for each volume is 5.9 μm² per μm³ and ε is −3.0 + 9.3i for the polarisation that absorbs most. By 5 eV that cross-section has risen further, to 39. The sphere's plasmon needs ε₁ near −3.5 and a small ε₂.", "From 4.73 eV to 7.55 eV, ε₁ is negative for one polarisation and positive for another, and that is the widest of several such stretches. But to count as hyperbolic it has to be larger in size than ε₂ in both, and no such range is 0.05 eV wide. Within that stretch it comes nearest at 5.80 eV, where ε is −2.4 + 8.3i across c and 3.6 + 6.9i along c.", "The remaining notes are on the crystal's structure and ground state.", "The crystal lies 12 meV per atom above another structure of this formula, one built by analogy with a form of CaIr₂B₂, in space group Fddd."]}, "run_times": {"this_property": ["r²SCAN single point with independent-particle optics (5 atoms, 972 k-points, 30 empty bands): 4.5 min on 4 vCPUs (AMD EPYC)."]}}